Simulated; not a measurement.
{"formula": "La3TiBi5", "space_group": "P6_3/mcm", "property": "dilute substitutional solute", "of": {"solute": "Pt"}, "method": {"name": "r²SCAN+rVV10 supercell, relaxed in a fixed cell and corrected for its strain", "program": "dft", "known_error": "In pure non-magnetic metals, plain r²SCAN missed 22 measured heats of solution by 0.13 eV on average and up to 0.5, 32 changes of volume by 0.6 Å³ and up to 3.8, with transition metals' the worst, and 18 bindings with a vacancy by 0.07 eV and up to 0.2, and all three heats at saturation were 0.3 to 0.7 eV too high; no compound was checked."}, "notes": ["One atom of Pt took the place of one of Bi or Ti or La in a supercell of 54 atoms that repeats every 9.8 Å, and the atoms were relaxed in the fixed cell. Each of four unlike sites was calculated.", "An element's sites are numbered in the order in which the structure lists them.", "The values leave out spin–orbit coupling."], "caution": "Some of these results are doubtful; see the notes after them.", "values": {"replaces": "Bi", "site": ["Bi", "6g", 0.7496, 0, 0.25], "heat_of_solution_from_its_element_eV": 0.01, "chemical_potential_of_the_replaced_atom_for_that_heat_from_its_element_eV": -0.22, "heat_of_solution_at_saturation_eV": 1.41, "change_of_volume_Å3_per_solute_atom": -5.4}, "structure": {"cell": {"a": 9.751, "c": 6.455}, "sites": [["La", "6g", 0.3813, 0, 0.25], ["Ti", "2b", 0, 0, 0], ["Bi", "4d", "1/3", "2/3", 0], ["Bi", "6g", 0.7496, 0, 0.25]], "relaxed_in": "r²SCAN+rVV10", "starting_structure": "a measured one from the Crystallography Open Database"}, "ground_state": {"method": "r²SCAN+rVV10", "program": "dft", "energy_above_hull_meV_per_atom": 0, "magnetic_order": "none"}, "notes_on_the_results": {"notes": ["Its heat of solution on Bi2 is 0.01 eV, counted from fcc Pt (space group Fm-3m). That is for the growth of the host that favours the solute most, with a chemical potential, counted from the element at 0 K, of −0.22 eV for Bi, in equilibrium with solid LaBi from the Materials Project and solid LaTi₃Bi₄ from our own calculations. The heat would be 0.39 eV on Bi1, 0.89 eV on Ti and 1.09 eV on La, in the growth that favours each. So those differences needn't be site preferences. The Pt prefers the site of Bi2 to that of Ti by 1.21 eV where the host is grown poorest in Bi, the site of Bi2 to that of Ti by 0.71 eV where it is poorest in Ti, and the site of Bi2 to that of Ti by 0.80 eV where it is poorest in La. At saturation the heat on Bi2 is 1.41 eV, with chemical potentials, counted from the elements at 0 K, of −1.23 eV for Pt and −0.05 eV for Bi, in equilibrium with solid LaBi₂ from our own calculations, solid LaBi from the Materials Project and solid TiPt from the Materials Project. That heat depends on how stable solid LaBi₂ really is, for which only a predicted structure was used. The higher the heat at saturation, the less dissolves.", "With the Pt on Bi2, relaxing moves the nearest atoms: 2 Ti by 0.03 Å outwards; 4 La by 0.06 to 0.24 Å inwards. The Pt ends 0.49 Å off the site, and as nearest neighbours has 2 Ti at 2.58 Å and 4 La at 2.99 to 3.62 Å. By the cell's stress and the host's bulk modulus, each atom of Pt would shrink the crystal by 5.4 Å³, or 18% of a mean atom's volume. The Pt has next to no moment.", "On Bi1 the Pt would change the volume by −16.2 Å³, and has 2 Bi at 2.94 Å and 6 La at 3.39 Å. On Ti it would change the volume by +1.3 Å³, and has 6 Bi at 2.89 Å and 2 Ti at 3.24 Å. On La it would change the volume by +3.3 Å³, ends 1.71 Å off the site, and has 1 Ti at 2.46 Å and 3 Bi at 2.64 to 2.69 Å.", "No site between the atoms was calculated. Each cell was relaxed again after the Pt had been pushed 0.3 Å off its place, so that no symmetry could hold it. That lowered the cell's energy by 0.40 eV for the lone Pt on La, and the results above are for that form. A lower form may still have been missed. Zero-point motion and the entropy of vibrations are left out."]}, "run_times": {"this_property": ["Choice of a supercell: 3 s on 16 vCPUs (AMD EPYC).", "r²SCAN+rVV10 single point (18 atoms, 324 k-points): 61 s on 4 vCPUs (Intel Xeon 6975P-C).", "r²SCAN+rVV10 single point, 12 runs: from 16 s (18 atoms, 324 k-points) to 9.6 min (54 atoms, 108 k-points) on 16 vCPUs, summing to 33 min.", "r²SCAN+rVV10 relaxation in a fixed cell, 15 runs (54 atoms, 18 k-points): from 34 s (5 steps) to 11 min (spin-polarised, 12 steps) on 16 vCPUs, summing to 40 min.", "Together these used 20 vCPU-hours.", "Its runs, timed or not, include those on the perfect crystal, but not any shared ones behind its elements' energies and its competing phases."]}}